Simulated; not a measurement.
{"formula": "ScZr2Fe", "space_group": "Immm", "property": "magnetic ground state among collinear orders", "method": {"name": "r²SCAN", "program": "dft", "known_error": "On metals of V to Ni other than oxides and halides in our tests, it told rightly whether a magnet has a net moment or is an antiferromagnet in 82 of 96, made strong magnets' net moments 14% too large on average, and gave moments to 13 of 22 that have no magnetic order. Its competing phases and elements may have used any of our builds. Put on one zero, their energies agreed within 0.13 meV per atom in nine of ten, but about one magnetic run in fifty ended in another state."}, "notes": ["The moments are spins alone, and a site's is that within a sphere whose radius is about 0.4 of its atom's shortest bond.", "r²SCAN puts the magnetic metals Cr, Fe and Co too low in energy beside many of their compounds, so one that has been made can seem unstable, most of all where that element is among its competing phases.", "Plain r²SCAN's moments in the antiferromagnetic metals that we tested were about right where the measured ones are large, but 1 to 2 μB too high where those are about 2 μB or less. Plain r²SCAN also gives moments, small or large, to many metals that have no magnetic order."], "caution": "Some of these results are doubtful; see the notes after them.", "structure": {"cell": {"a": 3.329, "b": 4.903, "c": 9.752}, "sites": [["Sc", "2a", 0, 0, 0], ["Zr", "4j", 0.5, 0, 0.2948], ["Fe", "2c", 0.5, 0.5, 0]], "relaxed_in": "r²SCAN", "starting_structure": "a calculated one from the Alexandria database"}, "values": {"magnetic_order": "antiferromagnetic", "kind_of_order_is_decided_in_this_method": true, "net_moment_μB_per_formula_unit": 0.0, "site_moments_μB": {"Sc": [0.22, -0.22], "Zr": [0.15, -0.15], "Fe": [1.44, -1.44]}, "list_of_orders": [{"order": "the ground state's order (spins opposed in none of the Fe–Fe pairs at 3.32 Å, none at 4.93 Å and all at 5.70 Å)", "energy_meV_per_magnetic_atom": -33}, {"order": "spins opposed in none of the Fe–Fe pairs at 3.32 Å, all at 4.93 Å and half at 5.70 Å", "energy_meV_per_magnetic_atom": -16.4}, {"order": "parallel spins on Fe", "energy_meV_per_magnetic_atom": 0}, {"order": "spins opposed in half of the Fe–Fe pairs at 3.32 Å, none at 4.93 Å and 3/4 at 5.70 Å", "energy_meV_per_magnetic_atom": 28}, {"order": "spins opposed in all of the Fe–Fe pairs at 3.32 Å, all at 4.93 Å and half at 5.70 Å (1.1 μB on Fe)", "energy_meV_per_magnetic_atom": 33}]}, "ground_state": {"method": "r²SCAN", "program": "dft", "energy_above_hull_meV_per_atom": 107}, "notes_on_the_results": {"notes": ["By their coarse meshes of k-points, the list's energies can be several meV off.", "Spins are parallel out to 4.90 Å, and opposed in all of the Fe–Fe pairs at 5.71 Å and in none at 5.93 Å. The spins form alternating (001) layers, 4.9 Å apart.", "This is the lowest state found from 13 collinear starts. The list's distances and energies, per Fe, are from rougher runs with fewer k-points, on the structure relaxed from parallel spins. With the two compared states relaxed and with the full k-points, this state lies 34 meV per Fe below the state whose large Fe spins are parallel. The list leaves out further states, from +38 up."]}}